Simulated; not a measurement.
{"fragment": "CHCHCHCHCH", "formula": "C5H5", "face": "Cu(111)", "about": "Part of a network of reactions for the thermal atomic layer deposition of Cu on itself. The slab was cut from the crystal at rev-vdW-DF2's lattice (a = 3.608 Å), and is 6.2 Å thick, with its lowest 50% of atoms held. In rev-vdW-DF2's tests of this slab with Cl, CO and an adatom, a finer k-mesh than the energies' moved an energy of adsorption by up to 0.02 eV (1.4%), a wider cell (where the site was the same) by 0.03 eV (2.2%), and more held layers by 0.04 eV (3.0%), where the percentages are of those energies' mean size.", "method": "Plane-wave PAW DFT. rev-vdW-DF2 made the structures and vibrations, from starts that learned potentials proposed, and r²SCAN+rVV10, optB88-vdW and RPBE are single points on those structures. optB88-vdW is close kin to rev-vdW-DF2, so their agreement shows little, and RPBE has no dispersion, so it binds large fragments too weakly. A star marks what is adsorbed. Each fragment is alone in its cell on a clean face, where a film that grows is crowded and rough. Energies are electronic, with no zero-point energy unless they say so. The slab is Cu64, with its lowest 32 atoms held, in a cell of 0.90 nm² by 22.5 Å, with a dipole correction. Its k-mesh is 2×2 shifted for structures and 4×4 shifted for energies, which are extrapolated from a Gaussian smearing of 0.2 eV. Each energy had a search for lower electronic states. rev-vdW-DF2's also tested for a magnet, and the other methods have spin only where it found one. Free molecules and solids were relaxed in rev-vdW-DF2 too, in cells and meshes of their own, and each method has one cutoff for them and the slab. Atoms count as bonded within 1.22 times the sum of their covalent radii plus 0.1 Å, and hollows of different stacking aren't told apart. Wavenumbers are with the slab held still, so by the reduced mass the stretch of a bond to one of its atoms is too low, by up to about half where that atom is much the lighter.", "search": "The learned potential PET-MAD relaxed 112 starts, which were made by docking it at random sites. It then tried 96 changes to the lowest. Another learned potential relaxed 144 more starts. DFT relaxed 5 of the proposed structures.", "known_errors": ["Against 9 binding energies of H, O and small molecules on Ru, Rh and Ir, derived from measurements, the mean absolute error was 0.33 eV (29% of the mean size) in rev-vdW-DF2, 0.49 (43%) in r²SCAN+rVV10, 0.33 (29%) in optB88-vdW and 0.29 (25%) in RPBE. In rev-vdW-DF2, all of them were too strong. RPBE's error is mostly that of NH₃ and two alkanes, which it binds too weakly or not at all. In rev-vdW-DF2, 7 differences between them of over 0.2 eV (0.61 on average) were 25% off, and 100% had the right sign. So rev-vdW-DF2 missed our pass mark (0.2 eV and 25%, with differences under 50% off and 85% right in sign). Trends between faces are barely tested. No measured case had a halogen, a precursor or a large ligand, or was on Mo or a compound.", "A random 75 early fragments were searched again, about three times as hard and from another seed. In rev-vdW-DF2 that found a state over 0.1 eV lower (3% of a mean formation energy) in 6 of them, by at most 0.8 eV. The larger ones among them had had about 50 to 65 starts on PET-MAD, where later ones have 112."], "first_starts_that_became_something_else_on_PET-MAD": {"(Cp)*": 13, "cyclo[CH(CH)CHCHCH]*": 1, "cyclo[CH(CHCH)CHCH]*": 1}, "formation_energy_eV": {"reaction": "5 CH4(g) → CHCHCHCHCH* + 7.5 H2(g)", "rev-vdW-DF2": 6.7, "r²SCAN+rVV10": 6.88, "optB88-vdW": 6.77, "RPBE": 8.57, "range": "1.87 eV, 26% of their mean size (0.18 eV without RPBE)", "signs": "agree"}, "in_rev-vdW-DF2": {"bonded": "C to 3 Cu (×2); C to 1 Cu (×3); H to 1 Cu", "bonds_to_the_slab_Å": {"C1–Cu(s)": [1.98, 2.2, 2.27], "C3–Cu(s)": [2.19], "C5–Cu(s)": [2.26], "H6–Cu(s)": [1.84], "C7–Cu(s)": [2.2], "C9–Cu(s)": [1.98, 2.18, 2.31]}, "own_bonds_Å": {"C1–C3": 1.41, "C3–C5": 1.44, "C5–C7": 1.44, "C7–C9": 1.41}, "bader_charge_e": -0.92, "bader_charges_e": {"C1": -0.37, "C3": -0.08, "C5": -0.17, "C7": -0.08, "C9": -0.37}, "work_function_eV": {"clean": 5.02, "with_it": 4.33}, "d_band_centre_of_the_bonded_atoms_when_clean_eV": -2.44, "largest_move_of_a_slab_atom_Å": 0.15, "wavenumbers_cm-1": "122 151 199 240 253 338 356 383 432 513 568 712 749 856 874 902 1034 1038 1123 1180 1216 1217 1232 1383 1413 2692 2900 2911 2983 2987", "poses_and_their_eV_above_it_on_the_structures_mesh": [["C to 3 Cu (×2); C to 1 Cu (×3); H to 1 Cu", 0.0], ["C to 3 Cu (×2); C to 1 Cu (×2)", 0.23], ["C to 3 Cu (×2); C to 1 Cu (×2)", 0.27], ["C to 3 Cu (×2); C to 1 Cu (×3)", 0.3]], "structure_Å": "C1 0.00 0.00 1.61; H2 0.88 0.40 2.15; C3 -1.21 0.41 2.19; H4 -1.22 1.20 2.95; C5 -2.49 -0.16 1.85; H6 -2.49 -1.28 1.74; C7 -3.77 0.41 2.19; H8 -3.76 1.21 2.94; C9 -4.98 0.00 1.61; H10 -5.85 0.40 2.15; Cu(s) -1.22 1.00 0.08; Cu(s) 0.08 -1.31 0.13; Cu(s) 1.31 0.95 0.02; Cu(s) -2.51 -1.30 -0.10; Cu(s) -3.81 1.00 0.07; Cu(s) -6.34 0.95 0.02; Cu(s) -5.10 -1.31 0.14"}, "run_times": ["a search for a fragment's poses with the learned potential PET-MAD (74 atoms): 398 s on 16 vCPUs (AMD EPYC).", "relaxations with a learned potential, and not DFT (74 atoms): 20 s on one shared H100.", "rev-vdW-DF2 relaxation of a slab, 6 runs (64 to 74 atoms): 33 to 275 s each on 16 vCPUs (AMD EPYC, Intel Xeon).", "rev-vdW-DF2 single point on a slab, with a search for lower electronic states, 3 runs (64 to 74 atoms): 61 to 339 s each on 16 vCPUs (AMD EPYC, Intel Xeon).", "r²SCAN+rVV10 single point on a slab, with a search for lower electronic states, 2 runs (64 to 74 atoms): 156 to 387 s each on 16 vCPUs (AMD EPYC, Intel Xeon).", "optB88-vdW single point on a slab, with a search for lower electronic states, 2 runs (64 to 74 atoms): 51 to 90 s each on 16 vCPUs (AMD EPYC).", "RPBE single point on a slab, with a search for lower electronic states, 2 runs (64 to 74 atoms): 42 to 72 s each on 16 vCPUs (AMD EPYC, Intel Xeon).", "rev-vdW-DF2 force constants of an adsorbate by finite differences in the DFT code, 2 runs (74 atoms): 468 s each on 16 vCPUs (AMD EPYC)."]}